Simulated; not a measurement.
{"formula": "W3Te4Se2", "space_group": "P3m1", "property": "refractive index and optical absorption", "method": {"name": "r²SCAN with spin–orbit coupling, by independent particles, with the shift that would give HSE06's gap without the coupling, and without excitons, local fields or phonons", "program": "dft", "known_error": "In our tests it missed 15 measured gaps of compounds of Tl, Pb or Bi by 0.4 eV on average, mostly too low, and eight refractive indices were 4% too high."}, "notes": ["Each transition is smeared by 0.1 eV, which limits how well an onset is placed.", "The remaining notes are on the crystal's structure and ground state.", "The ground state's two gaps alone don't show whether spin–orbit coupling has inverted the bands.", "With spin–orbit coupling a gap in r²SCAN+rVV10 is usually too narrow, unless the bands are inverted, so it needn't be nearer the real one than the gap without."], "caution": "The crystal's structure or ground state is in some doubt; see the notes after the results.", "values": {"refractive_index_at_long_wavelengths": 3.69, "electronic_permittivity": 13.6, "refractive_index_at_589_nm": 4.09, "refractive_index_at_589_nm_by_polarisation": {"across c": 4.36, "along c": 3.53}, "birefringence_at_long_wavelengths": 0.81, "birefringence_at_589_nm": 0.829, "abbe_number": null, "onset_of_direct_absorption_at_1_per_μm_eV": 1.2, "onset_above_band_gap_eV": 0.74, "onset_of_direct_absorption_at_10_per_μm_eV": 1.64, "direct_absorption_at_589_nm_per_μm": 22, "efficiency_of_an_ideal_solar_cell_0.5_μm_thick_by_direct_absorption_percent": 7.6}, "structure": {"cell": {"a": 3.451, "c": 21.485}, "sites": [["W", "1a", 0, 0, 0], ["W", "1a", 0, 0, 0.348], ["W", "1b", "1/3", "2/3", 0.6652], ["Te", "1a", 0, 0, 0.5798], ["Te", "1a", 0, 0, 0.7506], ["Te", "1b", "1/3", "2/3", 0.0853], ["Te", "1b", "1/3", "2/3", 0.9146], ["Se", "1b", "1/3", "2/3", 0.2729], ["Se", "1b", "1/3", "2/3", 0.4232]], "relaxed_in": "r²SCAN+rVV10", "starting_structure": "a calculated one from the Alexandria database"}, "ground_state": {"method": "r²SCAN+rVV10", "program": "dft", "energy_above_hull_meV_per_atom": 61, "magnetic_order": "none"}, "notes_on_the_results": {"notes": ["Every transition is moved up by 0.26 eV, which without the coupling would make the least direct gap 0.68 eV, as in HSE06. The coupling narrows r²SCAN's least direct gap by 0.21 eV, to 0.20 eV, which the shift makes 0.47 eV. It narrows r²SCAN's band gap by 0.21 eV, and the same change turns the 0.68 eV in HSE06 into 0.47 eV.", "Direct absorption that is under 1 per μm, but can still matter in a thick piece, begins at the least direct gap of 0.47 eV.", "Some polarisation reaches 1 per μm at 1.18 eV, and at 1.62 eV all of them do, a spread of 0.44 eV. By axis, it is first reached at 1.18 eV across c and 1.62 eV along c.", "Up to 7 eV, the mean ε₂, smoothed, has peaks of 14 at 2.8 eV, 13 at 3.9 eV and 15 at 4.7 eV.", "Light of 589 nm lies above the direct gap, so the index there is the real part of a complex one, which we haven't tested and which can change fast with the wavelength. The mean index doesn't rise from 656 nm to 486, where it is 4.32 and 4.23, so it has no Abbe number.", "Sunlight (AM1.5G) offers 66.8 mA/cm² above the band gap of 0.47 eV, of which a film 500 nm thick on a mirror, with no reflection at its front, absorbs 41.2. With only the radiative loss of a perfect absorber with that gap, a film's efficiency would be 7.6%. That is as uncertain as the absorption near the edge.", "Without the coupling, by the same functional and shift, absorption would reach 1 per μm at 1.43 eV, which is 0.75 eV above its band gap of 0.68 eV; the spread between polarisations would be 0.48 eV; at 589 nm the absorption would be 22 per μm and the index 4.30; a film's efficiency would be 11.7%.", "Local fields would lower the index and the absorption most for light polarised perpendicular to its layers. In our tests on four layered semiconductors, that index less the one within the layers was 0.2 to 0.6 too high, so a large birefringence may be half the real one, and a small one many times too small or of the wrong sign. The shift exceeds the unshifted direct gap with the coupling, so the strength of the absorption near the edge is uncertain. The coupling could be strong enough here to have inverted the bands, which this crystal's symmetry wouldn't show. If it has, this isn't an ordinary insulator's spectrum.", "The onsets share the error of HSE06's gap. In our tests on 27 semiconductors to which it gave under 1 eV, HSE06 missed the measured gap by 0.2 eV on average.", "The remaining notes are on the crystal's structure and ground state.", "In r²SCAN+rVV10, a gap as narrow as this crystal's is often half the real one, or less."]}, "run_times": {"this_property": ["r²SCAN single point, 2 runs (9 atoms): 16 s (225 k-points) and 19 s (98 k-points) on 4 vCPUs (AMD EPYC).", "r²SCAN single point with band energies, 2 runs (9 atoms, 144 k-points): 26 s (bands at 10 k-points) and 34 s (bands at 78 k-points) on 4 vCPUs (AMD EPYC).", "HSE06 single point with band energies (9 atoms, 144 k-points, bands at 4 k-points): 1.9 min on 16 vCPUs (AMD EPYC).", "HSE06 single point (9 atoms, 144 k-points): 2.6 min on 16 vCPUs (AMD EPYC).", "r²SCAN+SOC single point with band energies (9 atoms, 144 k-points, with a search for the band edges over many further k-points): 46 s on 16 vCPUs (AMD EPYC).", "r²SCAN+SOC ground state and band symmetries (9 atoms, 128 k-points): 1.8 min on 16 vCPUs (Intel Xeon).", "r²SCAN+SOC single point with independent-particle optics (9 atoms, 225 k-points, 6,075-point k-mesh for the optics, 112 empty bands): 36 min on 32 vCPUs (AMD EPYC).", "r²SCAN single point with independent-particle optics (9 atoms, 225 k-points, 6,075-point k-mesh for the optics, 56 empty bands): 5.4 min on 16 vCPUs (AMD EPYC).", "r²SCAN single point with independent-particle optics (9 atoms, 200 k-points, 56 empty bands): 18 min on 4 vCPUs (AMD EPYC).", "Together these used 24 vCPU-hours."]}}